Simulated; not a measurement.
{"formula": "Mo2C", "space_group": "P-31m", "property": "thermal expansion", "method": {"name": "the quasi-harmonic approximation to first order (Grüneisen's relation), by finite displacements in r²SCAN", "program": "Our DFT code for the forces and stresses, with our own scripts for the phonons and their sums", "known_error": "In our test of r²SCAN on 24 metals, mostly elements, the mean coefficient near 300 K was typically 10% from the measured one, and nine in ten were within 27%, while along an axis r²SCAN and PBEsol differed by up to 7 × 10⁻⁶/K in seven metals, and by 17 in a layered one."}, "notes": ["The phonons are frozen waves at 2 special wavevectors, in supercells of up to 18 atoms, with the crystal pulled and pushed by up to 0.8%.", "The modes and the stiffness are kept as at 0 K, so above 300 K a real crystal's coefficient usually rises further than these do.", "The full quasi-harmonic approximation, which lets the crystal soften as it swells and here, as a simplification, takes each frequency as a straight line in the strain, is no surer than the first order.", "In our test, a finer set of wavevectors typically moved the Grüneisen parameter of a group of modes by under 0.1, but by up to 0.4, and its mean frequency by up to 6%.", "The listed modes are at the volume of 0 K, and their Grüneisen parameters are for pressure from all sides. A single mode's is less sure than a group's, above all at a low frequency.", "In a metal the axes are much less sure than their mean.", "Left out are defects, melting and other changes of phase, and any anharmonicity beyond the modes' shift with strain.", "A mean coefficient is over the directions, and at one temperature unless a range is named. The bulk moduli are Reuss's bound. Those at 0 and 300 K are the static lattice's at those temperatures' volumes, so they have only the softening that comes from swelling. The modes are grouped by frequency, and their Grüneisen parameters are weighted by heat capacity. Those, the thermal pressures and any compliances are at the volume of 0 K with zero-point motion, and the mean coefficient is the thermal pressure over three times the modulus there."], "values": {"mean_linear_expansion_at_300_K_1e-6_per_K": 5.6, "expansion_by_axis_at_300_K_1e-6_per_K": {"a": 5.1, "b": 5.1, "c": 6.6}, "thermal_pressure_by_axis_at_300_K_MPa_per_K": {"a": 4.9, "b": 4.9, "c": 5.4}, "compliances_at_0_K_per_TPa": {"S11 + S12": 2.26, "S13": -1.13, "S33": 3.28}, "mean_linear_expansion_by_temperature_1e-6_per_K": {"100 K": 2.9, "200 K": 4.7, "300 K": 5.6, "400 K": 6.1, "500 K": 6.4, "700 K": 6.7, "1000 K": 7.0, "1300 K": 7.1}, "mean_linear_expansion_from_300_to_1000_K_1e-6_per_K": 6.5, "fully_quasi_harmonic_expansion_at_300_K_1e-6_per_K": 5.7, "electrons_part_of_expansion_1e-6_per_K": 0.1, "mean_gruneisen_parameter_at_300_K": 1.89, "mean_frequency_by_third_of_the_modes_cm-1": {"lowest": 133, "middle": 214, "highest": 619}, "gruneisen_parameter_by_third_of_the_modes": {"lowest": 1.9, "middle": 2.0, "highest": 1.8}, "part_of_mean_expansion_by_third_of_the_modes_1e-6_per_K": {"lowest": 2.2, "middle": 2.2, "highest": 1.1}, "thermal_pressure_at_300_K_MPa_per_K": 5.1, "zero_point_swelling_percent_of_volume": 0.46, "volume_at_300_K_Å3_per_atom": 12.54, "density_at_300_K_g_per_cm3": 9.0, "static_bulk_modulus_GPa": 310, "bulk_modulus_at_0_K_GPa": 304, "bulk_modulus_at_300_K_GPa": 301, "heat_capacity_at_constant_pressure_at_300_K_J_per_K_mol_atoms": 20.5, "specific_heat_at_300_K_J_per_g_K": 0.301, "electrons_part_of_heat_capacity_J_per_K_mol_atoms": 0.4, "calculated_wavevectors": [{"at": "A", "percent_of_zone": 50.0, "modes_as_cm-1_and_gruneisen_parameter": [[98, 2.2], [98, 2.2], [103, 1.0], [103, 1.0], [153, 1.5], [157, 2.6], [158, 2.6], [158, 2.6], [180, 1.58], [181, 2.04], [181, 2.04], [205, 2.79], [205, 2.79], [214, 1.45], [214, 1.45], [242, 1.47], [253, 1.75], [255, 1.69], [561, 1.97], [579, 1.82], [598, 1.78], [602, 1.95], [602, 1.95], [612, 1.67], [612, 1.67], [671, 1.59], [671, 1.59]]}, {"at": "L", "percent_of_zone": 50.0, "modes_as_cm-1_and_gruneisen_parameter": [[111, 1.7], [111, 2.5], [120, 1.6], [123, 2.1], [136, 1.4], [138, 1.7], [143, 1.6], [153, 1.2], [163, 1.9], [166, 3.0], [173, 1.52], [183, 2.53], [184, 2.02], [190, 2.08], [203, 2.25], [256, 1.82], [260, 2.1], [267, 2.08], [586, 1.9], [591, 1.88], [601, 1.88], [623, 1.66], [629, 1.65], [634, 1.87], [645, 1.55], [661, 1.82], [666, 1.57]]}]}, "measured": ["Measured on Mo2C (phase not stated): bulk modulus 307 GPa.", "Measured on Mo2C (Pbcn): bulk modulus 307 GPa (by high-pressure x-ray diffraction).", "Measured on Mo2C (hexagonal (L'3), P63/mmc): density 9.2 g/cm³ (X-ray density).", "Measured on Mo2C (phase not stated): density 9.2 g/cm³ (X-ray (theoretical) density).", "Measured on Mo2C (phase not stated): density 9.18 g/cm³ (directly measured density).", "Measured on Mo2C (phase not stated): heat capacity 14.1 cal/(mol K) (298 K).", "Measured on Mo2C (phase not stated): heat capacity 60.21 J/(mol K) (298.15 K).", "Measured on Mo2C (phase not stated): heat capacity 60.21 J/(mol K), or 20.07 J/(K·mol of atoms) (298.15 K).", "Measured on Mo2C (phase not stated): linear thermal expansion coefficient 8 10⁻⁶/K.", "Measured on Mo2C (hexagonal, P63/mmc): linear thermal expansion coefficient 4.1 10⁻⁶/K (in the basal plane, 298 K).", "Measured on Mo2C (hexagonal, P63/mmc): linear thermal expansion coefficient 7.5 10⁻⁶/K (along c, 298 K).", "Measured on Mo2C (phase not stated): linear thermal expansion coefficient 8.05 10⁻⁶/K.", "Measured on Mo2C (β, P63/mmc): linear thermal expansion coefficient 7.8 10⁻⁶/K (mean coefficient)."], "structure": {"cell": {"a": 5.214, "c": 4.756}, "sites": [["Mo", "6k", 0.3333, 0, 0.2485], ["C", "1a", 0, 0, 0], ["C", "2d", "1/3", "2/3", 0.5]], "relaxed_in": "r²SCAN", "starting_structure": "a calculated one from the Open Quantum Materials Database"}, "ground_state": {"method": "r²SCAN", "program": "our DFT code", "energy_above_hull_meV_per_atom": 19, "magnetic_order": "none"}, "repeats": [{"of": "quasi-harmonic phonons", "report": ["Thermal expansion, quasi-harmonic to first order, in VASP with r²SCAN: our DFT code's values, corrected by the difference between the two codes, each about its own structure, at one special wavevector. At 300 K the mean linear coefficient is 5.6 × 10⁻⁶/K: 5.1 across c and 6.6 along c. At that temperature the mean Grüneisen parameter is 1.90, and the thermal pressure coefficient 5.10 MPa/K. From 300 to 1000 K the mean linear expansion averages 6.6 × 10⁻⁶/K. The bulk modulus at 300 K is 301.5 GPa. Any modes with a negative Grüneisen parameter cancel under 1% of what the rest adds.", "VASP ran the phonons at one special wavevector, not at our DFT code's own set, and its values are our DFT code's, corrected by the difference between the two codes there."], "run_times": {"this_calculation": ["Our DFT code, r²SCAN single point, 12 runs (18 atoms, 140 k-points): 18 to 28 s each on 16 vCPUs (AMD EPYC), summing to 4.3 min."]}}], "notes_on_the_results": {"notes": ["The wavevectors were chosen by the learned potentials PET-OMAD and PET-MAD, which give 5.1 and 6.0 × 10⁻⁶/K for the mean coefficient, on structures that the potentials relaxed and DFT didn't. In our tests such a set typically missed a denser one's mean coefficient by 1%, and one time in ten by 4%, and an axis by three times as much.", "No mode at these wavevectors has a negative Grüneisen parameter.", "In DFT the crystal has no imaginary mode at the wavevectors that were calculated for these numbers, near the volume that zero-point motion gives it. The electrons are smeared by 0.25 eV, which can hide an instability that comes from states near the Fermi level. The crystal is stable throughout the zone in the learned potentials PET-OMAD, PET-MAD and PET-OMat, on structures that the potentials relaxed and DFT didn't.", "A separate calculation of its harmonic spectrum, by frozen waves, found no imaginary mode at its own wavevectors.", "The remaining notes are on the crystal's structure and ground state.", "The crystal lies 19 meV per atom above another structure of this formula, one from the Materials Project in space group Pbcn."]}, "run_times": {"this_property": ["The learned potential PET-OMAD, relaxation, and quasi-harmonic phonons in supercells (9-atom unit cell): 3.0 min on 4 vCPUs (AMD EPYC).", "The learned potential PET-MAD, relaxation, and quasi-harmonic phonons in supercells (9-atom unit cell): 3.5 min on 4 vCPUs (AMD EPYC).", "The learned potential PET-OMat, relaxation, and quasi-harmonic phonons in supercells (9-atom unit cell): 3.1 min on 4 vCPUs (AMD EPYC).", "Our DFT code, r²SCAN single point, 14 runs (9 atoms, 9×9×9 k-mesh): 15 to 21 s each on 4 vCPUs (AMD EPYC), summing to 4.3 min.", "Our DFT code, r²SCAN single point, 44 runs (18 atoms): from 15 s (140 k-points) to 30 s (144 k-points) on 16 vCPUs, summing to 15 min.", "Together these used 4.9 vCPU-hours."]}}